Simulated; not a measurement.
{"formula": "ScCoAs", "space_group": "P-62m", "property": "Bader charges", "method": {"name": "r²SCAN, with Bader's analysis of the density", "program": "our DFT code", "known_error": "In our tests on over 100 crystals, our DFT code's and VASP's mean charges of an element differed by 0.01 e in the median, and by about 0.3 e at most, in perchlorates, where our DFT code's match a calculation with all the electrons."}, "notes": ["Sites are numbered by element in the order of the structure's list, and are given only where an element's atoms differ by 0.05 e or more.", "A Bader charge is not an oxidation state: in a salt it's usually smaller, and in an alloy it also counts how the atoms share the space.", "Our own script averages the atoms' charges, and gives any maximum of the density on a bond between two like atoms of a non-metal or metalloid to those atoms.", "Electrons between the atoms, as in an electride, count as an atom's unless the density has a maximum there.", "The remaining notes are on the crystal's structure and ground state.", "r²SCAN puts the magnetic metals Cr, Fe and Co too low in energy beside many of their compounds, so one that has been made can seem unstable, most of all where that element is among its competing phases.", "r²SCAN can give a metal moments that are too large, or that the real one lacks, and can choose the wrong order."], "structure": {"cell": {"a": 6.469, "c": 3.754}, "sites": [["Sc", "3f", 0.412, 0, 0], ["Co", "3g", 0.7569, 0, 0.5], ["As", "1a", 0, 0, 0], ["As", "2d", "1/3", "2/3", 0.5]], "relaxed_in": "r²SCAN", "starting_structure": "a calculated one from the Alexandria database"}, "values": {"mean_charges_e": {"Sc": 1.55, "Co": -0.19, "As": -1.35}, "charges_of_unlike_sites_e": {"As1": -1.07, "As2": -1.49}, "mean_basin_volumes_Å3": {"Sc": 10.4, "Co": 14.0, "As": 20.9}}, "ground_state": {"method": "r²SCAN", "program": "our DFT code", "energy_above_hull_meV_per_atom": 123, "magnetic_order": "antiferromagnetic"}, "run_times": {"this_property": ["Our DFT code, r²SCAN single point with Bader charges (18 atoms, 448 k-points, spin-polarised): 62 s on 16 vCPUs (Intel Xeon)."]}}